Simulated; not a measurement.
{"property": "how strain changes a point defect's energies", "host": "fcc Ir", "formula": "Ir", "defect": "Be on a site of Ir", "symbol": "Be_Ir", "method": "Plane-wave PAW DFT, in a supercell of 108 sites with 6×6×6 k-points, Methfessel–Paxton smearing of 0.2 eV and the defect's own symmetry, at 0 K and without vibrations, dispersion or spin–orbit coupling. It started on that site and was rattled and relaxed, and no other site was searched. PBEsol relaxed the atoms to 0.005 eV/Å without strain, and to 0.01 at each strain of the series. r²SCAN and RPBE each moved the atoms again, without strain. Each method has its own lattice and elastic constants, and its cutoff's middle is 390 eV in PBEsol, 570 eV in r²SCAN and 390 eV in RPBE. Each relaxed cell was searched for lower electronic states of that symmetry. A strained one starts from the unstrained structure and magnetic order, so another form may come lower under strain. Dipoles come from the stress less the perfect supercell's, averaged over the defect's own symmetry.", "known_error": "On about 4×4×4 k-points the main method (PBEsol, or RPBE in Fe, Co and Ni) missed 63 measured volumes of solutes and vacancies in elemental metals by just over 25% of their mean size on average, with every clear sign right, which narrowly fails a mark that was set beforehand. It was worst in iron and for both vacancies that were checked, whose contractions came out about twice the measured ones. No compound was checked. The series' departures from straight lines depend on the k-mesh, and are unsure.", "definitions": "Strain and stress are positive in tension. The conventional cell's a lies along x and its b in the plane of x and y, and tensors are listed as xx, yy, zz, yz, xz and xy. The elastic dipole is minus the formation energy's slope in the strain, with the atoms' chemical potentials fixed. The relaxation volume is that energy's slope in the pressure, where 1 Å³ is 6.24 meV/GPa. It's the crystal's change of volume at a fixed number of sites. An atom's listed neighbours are only its nearest, and may leave out bonds that are over about a tenth longer. Under biaxial strain the crystal is a film on the named plane with a free face, and under uniaxial stress a bar along the named direction with free sides, both by linear elasticity.", "notes": [], "host_crystal": {"space_group": "Fm-3m", "a_b_c_Å": {"PBEsol": [3.83, 3.83, 3.83], "r²SCAN": [3.845, 3.845, 3.845], "RPBE": [3.886, 3.886, 3.886]}, "volume_per_atom_Å3": {"PBEsol": 14.05, "r²SCAN": 14.21, "RPBE": 14.67}, "bulk_modulus_GPa": {"PBEsol": 387, "r²SCAN": 378, "RPBE": 332}, "elastic_constants_in_PBEsol_GPa": {"C11": 649, "C12": 257, "C44": 286}}, "structure_in_PBEsol": {"point_group_within_0.04_Å": "m-3m", "in_words": "One Be has 12 Ir at 2.68 Å, and lies on a site of Ir, which in the perfect crystal has 12 neighbours at a mean 2.71 Å.", "nearest_atoms_Å": ["Be 0.00 0.00 0.00", "Ir 1.89 1.89 0.00", "Ir 1.89 0.00 1.89", "Ir 1.89 0.00 -1.89", "Ir -1.89 1.89 0.00", "Ir -1.89 -1.89 0.00", "Ir 0.00 -1.89 -1.89", "Ir -1.89 0.00 1.89", "Ir 0.00 1.89 1.89", "Ir 0.00 -1.89 1.89", "Ir 1.89 -1.89 0.00", "Ir -1.89 0.00 -1.89", "Ir 0.00 1.89 -1.89"]}, "Bader_charges_and_volumes_in_PBEsol": "Be +1.54 e and 2.6 Å³", "elastic_dipole_eV": {"PBEsol": [-8.8, -8.8, -8.8, 0.0, 0.0, 0.0], "r²SCAN": [-8.7, -8.7, -8.7, 0.0, 0.0, 0.0], "RPBE": [-8.1, -8.1, -8.1, 0.0, 0.0, 0.0]}, "relaxation_volume_Å3": {"PBEsol": -3.6, "r²SCAN": -3.7, "RPBE": -3.9}, "slopes_of_the_formation_energy": {"meV_per_%_of_biaxial_strain": {"(1 1 1)": {"PBEsol": 131, "r²SCAN": 130, "RPBE": 121}}, "meV_per_%_of_strain_under_uniaxial_stress": {"[1 0 0]": {"PBEsol": 38, "r²SCAN": 38, "RPBE": 36}}}, "agreement_of_the_methods": "Each of the defect's volumes and slopes has 3 methods. Of the 3 that aren't close to zero, they agree on every sign, and their range is a median 7% of the largest size.", "series_in_PBEsol": {"hydrostatic_pressure": {"volume_change_%": [-1.5, 0.0, 1.5], "pressure_GPa": [6.04, 0.0, -5.57], "defect": {"change_in_formation_energy_meV": [-140, 0, 125], "mean_distance_from_Be_to_its_12_nearest_Ir_Å": [2.663, 2.678, 2.693]}}, "biaxial_strain_on_(1 1 1)": {"strain_%": [-2.0, -1.0, 0.0, 1.0, 2.0], "stress_GPa": [-19.63, -9.21, 0.0, 8.11, 15.22], "volume_change_per_unit_strain": 1.49, "defect": {"change_in_formation_energy_meV": [-335, -149, 0, 114, 196], "mean_distance_from_Be_to_its_12_nearest_Ir_Å": [2.648, 2.663, 2.678, 2.693, 2.709]}}, "uniaxial_stress_along_[1 0 0]": {"strain_%": [-1.0, 0.0, 1.0], "stress_GPa": [-5.1, 0.0, 4.96], "volume_change_per_unit_strain": 0.43, "defect": {"change_in_formation_energy_meV": [-45, 0, 31], "mean_distance_from_Be_to_its_12_nearest_Ir_Å": [2.673, 2.678, 2.682]}}}, "run_times": ["PBEsol relaxation, in the DFT code (108 atoms): 39 s on 32 vCPUs (AMD EPYC).", "PBEsol relaxation and search for lower states of the perfect supercell, in the DFT code (108 atoms): 84 s on 32 vCPUs (AMD EPYC).", "PBEsol relaxation and search for lower states, in the DFT code (108 atoms): 275 s on 32 vCPUs (AMD EPYC).", "PBEsol relaxations and searches for lower states under strain of the perfect supercell, in the DFT code, 3 runs (108 atoms): 140 to 717 s each on 32 vCPUs (AMD EPYC).", "PBEsol relaxations and searches for lower states under strain, in the DFT code, 3 runs (108 atoms): 668 to 1,422 s each on 32 vCPUs (AMD EPYC, Intel Xeon).", "r²SCAN relaxation and search for lower states of the perfect supercell, in the DFT code (108 atoms): 157 s on 32 vCPUs (AMD EPYC).", "r²SCAN relaxation and search for lower states, in the DFT code (108 atoms): 709 s on 32 vCPUs (AMD EPYC).", "RPBE relaxation and search for lower states of the perfect supercell, in the DFT code (108 atoms): 80 s on 32 vCPUs (AMD EPYC).", "RPBE relaxation and search for lower states, in the DFT code (108 atoms): 289 s on 32 vCPUs (AMD EPYC)."]}